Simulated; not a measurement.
{"formula": "Sr2PdCu4Ge3", "space_group": "P-4m2", "property": "relaxed structure and formation energy", "method": {"name": "r²SCAN", "program": "dft", "known_error": "On alloys and other crystals with few anions or none in our tests, it missed measured formation enthalpies by 0.05 eV per atom and volumes by 1.5% on average. Its competing phases and elements may have used any of our builds. Put on one zero, their energies agreed within 0.13 meV per atom in nine of ten, but about one magnetic run in fifty ended in another state."}, "notes": ["A learned potential took the relaxation's first steps, and DFT finished it. No distortion of lower symmetry was looked for, except any that an order of spins or orbitals brings, so the crystal may be unstable against one.", "The hull is built from a list of measured and predicted phases of these elements, in the same method. Most of those were relaxed by a learned potential and then loosely by DFT, which in a few left the potential's cell as it was.", "In our tests the cohesive energies of 22 transition metals missed by 0.4 eV per atom on average, and a compound carries its elements' errors in proportion.", "The states at the Fermi level are averaged over about 0.1 eV.", "A label such as Cu1 counts that element's sites, in the structure's order.", "The formation energy is relative to fcc Sr (ferromagnetic in r²SCAN, unlike the real metal; the moments lower that metal by about 8 meV per Sr atom), fcc Pd (ferromagnetic in r²SCAN, unlike the real metal; the moments lower that metal by about 10 meV per Pd atom), fcc Cu and diamond Ge.", "Our list of phases has no other structure of this formula, so none was compared."], "structure": {"cell": {"a": 4.241, "c": 10.185}, "sites": [["Sr", "2g", 0, 0.5, 0.2504], ["Pd", "1a", 0, 0, 0], ["Cu", "1c", 0.5, 0.5, 0.5], ["Cu", "1d", 0, 0, 0.5], ["Cu", "2g", 0, 0.5, 0.866], ["Ge", "1b", 0.5, 0.5, 0], ["Ge", "2g", 0, 0.5, 0.6242]], "relaxed_in": "r²SCAN", "before_relaxation": {"source": "a calculated one from the Alexandria database", "space_group": "P-4m2", "cell": {"a": 4.273, "c": 10.324}, "sites": [["Sr", "2g", 0, 0.5, 0.2511], ["Pd", "1a", 0, 0, 0], ["Cu", "1c", 0.5, 0.5, 0.5], ["Cu", "1d", 0, 0, 0.5], ["Cu", "2g", 0, 0.5, 0.8637], ["Ge", "1b", 0.5, 0.5, 0], ["Ge", "2g", 0, 0.5, 0.6243]]}}, "values": {"formation_energy_eV_per_atom": -0.363, "energy_above_hull_meV_per_atom": 88, "cohesive_energy_eV_per_atom": 3.85, "band_gap_eV": 0.0, "states_at_fermi_level_per_eV_per_atom": 0.39, "unenhanced_sommerfeld_coefficient_mJ_per_K2_per_mol_of_atoms": 0.92, "density_g_per_cm3": 6.83, "volume_Å3_per_atom": 18.32, "magnetic_order": "none", "dimensions_of_bonding": 3, "is_polar": false, "nearest_neighbours_Å": {"Cu–Ge": 2.46, "Pd–Cu": 2.52, "Sr–Cu": 3.22}, "neighbours": {"Sr": "8 Cu (4 at 3.22 and 4 at 3.31 Å), 6 Ge (4 at 3.26 and 2 at 3.32 Å) and 2 Pd at 3.32 Å [1 more Ge at 3.81 Å]", "Pd": "4 Cu at 2.52 Å, 4 Ge at 3.00 Å and 4 Sr at 3.32 Å [distorted cuboctahedron]", "Cu1 and Cu2": "4 Ge at 2.47 Å, 4 Cu at 3.00 Å and 4 Sr at 3.31 Å", "Cu3": "3 Ge (1 at 2.46 and 2 at 2.52 Å), 2 Pd at 2.52 Å and 4 Sr at 3.22 Å", "Ge1": "4 Cu at 2.52 Å, 4 Pd at 3.00 Å and 4 Sr at 3.32 Å [distorted cuboctahedron]", "Ge2": "5 Cu (1 at 2.46 and 4 at 2.47 Å) and 4 Sr at 3.26 Å [1 more Sr at 3.81 Å]"}, "shortest_distances_of_other_pairs_Å": {"Ge–Ge": 3.92}, "lowest_mixture_of_other_formulas": [{"formula": "Sr2PdGe3", "space_group": "Fmmm", "share_of_atoms": 0.6, "formation_energy_eV_per_atom": -0.753, "structure_is_from": "Alexandria"}, {"formula": "Cu", "share_of_atoms": 0.4}], "energy_above_that_mixture_meV_per_atom": 88}, "notes_on_the_results": {"notes": ["No lower state came from starting with parallel spins."]}, "run_times": {"relaxation_and_ground_state": ["The learned potential PET-MAD, first guess at the structure, which DFT may not use (10 atoms): 8 s on 4 vCPUs (AMD EPYC).", "r²SCAN single point, 5 runs (10 atoms): from 13 s (196 k-points, light settings) to 26 s (486 k-points) on 4 vCPUs (AMD EPYC), summing to 92 s.", "r²SCAN relaxation (10 atoms, 200 k-points, 4 steps): 21 s on 4 vCPUs (AMD EPYC).", "r²SCAN relaxation (10 atoms, 486 k-points, 4 steps): 22 s on 16 vCPUs (AMD EPYC).", "r²SCAN single point with band energies (10 atoms, 256 k-points, bands at 126 k-points): 10 s on 16 vCPUs (AMD EPYC).", "Together these used 17 vCPU-minutes."]}}